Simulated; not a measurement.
{"formula": "Ag4MnCl7", "space_group": "P1", "property": "magnetic ground state among collinear orders", "method": {"name": "r²SCAN+U (U = 1.7 eV on Mn)", "program": "dft", "known_error": "On oxides and halides with a U in our tests, it told rightly whether a magnet has a net moment or is an antiferromagnet in 158 of 184, missed measured ordered moments by 0.3 μB on average, and gave an order to 10 of 11 that really have none. Its competing phases and elements may have used any of our builds. Put on one zero, their energies agreed within 0.13 meV per atom in nine of ten, but about one magnetic run in fifty ended in another state."}, "notes": ["The moments are spins alone, and a site's is that within a sphere whose radius is about 0.4 of its atom's shortest bond.", "A label such as Ag1 counts that element's sites, in the structure's order."], "caution": "Some of these results are doubtful; see the notes after them.", "structure": {"cell": {"a": 3.705, "b": 6.505, "c": 11.787, "alpha": 77.43, "beta": 84.74, "gamma": 74}, "sites": [["Ag", "1a", 0, 0, 0], ["Ag", "1a", 0.0042, 0.3875, 0.2288], ["Ag", "1a", 0.4451, 0.2704, 0.5738], ["Ag", "1a", 0.7077, 0.8276, 0.4044], ["Mn", "1a", 0.7182, 0.604, 0.8359], ["Cl", "1a", 0.0748, 0.0636, 0.4779], ["Cl", "1a", 0.1066, 0.8786, 0.7798], ["Cl", "1a", 0.3306, 0.3187, 0.8905], ["Cl", "1a", 0.3432, 0.5867, 0.3357], ["Cl", "1a", 0.6443, 0.6823, 0.0386], ["Cl", "1a", 0.6518, 0.1232, 0.189], ["Cl", "1a", 0.8083, 0.5188, 0.6284]], "relaxed_in": "r²SCAN+U (U = 1.7 eV on Mn)", "starting_structure": "a calculated one from the Alexandria database"}, "values": {"magnetic_order": "antiferromagnetic", "kind_of_order_is_decided_in_this_method": false, "net_moment_μB_per_formula_unit": 0.0, "site_moments_μB": {"Ag1": [0.04, -0.04], "Mn": [4.46, -4.46], "Cl2": [0.04, -0.04]}, "list_of_orders": [{"order": "the ground state's order (spins opposed in none of the Mn–Mn pairs at 3.70 Å, none at 6.50 Å and all at 11.79 Å)", "energy_meV_per_magnetic_atom": -0.7}, {"order": "parallel spins", "energy_meV_per_magnetic_atom": 0}, {"order": "spins opposed in none of the Mn–Mn pairs at 3.70 Å, all at 6.50 Å and none at 11.79 Å", "energy_meV_per_magnetic_atom": 1.5}, {"order": "spins opposed in all of the Mn–Mn pairs at 3.70 Å, all at 6.50 Å and none at 11.79 Å", "energy_meV_per_magnetic_atom": 2.9}]}, "ground_state": {"method": "r²SCAN+U", "program": "dft", "energy_above_hull_meV_per_atom": 22}, "notes_on_the_results": {"notes": ["By their coarse meshes of k-points, the list's energies can be several meV off.", "The crystal's relaxation began in space group Cm with 12 atoms in the primitive cell, and didn't keep that symmetry.", "The magnetic order is undecided, since the lowest states are too close to rank with confidence. One of them has a net moment of 4.8 μB per formula unit, and the values are for another. Spins are parallel out to 11.23 Å, and opposed in all of the Mn–Mn pairs at 11.79 Å and in all at 12.03 Å. The spins form alternating (001) layers, 11.5 Å apart.", "This is the lowest state found from 40 collinear starts. The list's distances and energies, per Mn, are from rougher runs with fewer k-points, on one structure close to the final one. With the two compared states relaxed and with the full k-points, this state lies 0.4 meV per Mn below parallel spins. The list leaves out further states.", "The electrons with a U may settle in several states, and this is the lowest that a search found in this cell.", "The ground state's Fermi level lies about 0.2 eV below a gap of about 2.5 eV, with 2 holes between them for every 24 atoms.", "The crystal comes out as a metal with its U, which suits insulators: a U favours moments, and an order of charges or orbitals that would open a gap can be missed."]}}